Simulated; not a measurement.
{"formula": "Rb3YF6", "space_group": "Fm-3m", "property": "surface energy and band edges", "of": {"face": "(1 1 1)", "termination": "half a plane of Rb, with Rb at 1.38 Å and 3 F at 1.52 Å beneath it as cut"}, "method": {"name": "r²SCAN on a slab", "program": "dft"}, "notes": ["The cut leaves half of one plane on each side, and a face that ends in a whole plane can have very different values.", "The cut breaks 22.7 Rb–F (2.63 to 3.39 Å) bonds per nm², for the two new faces together.", "The slab is bare and stoichiometric. A learned potential (PET-OMat) chose its cut and starting positions, from which r²SCAN relaxed it, with its middle held.", "The remaining notes are on the crystal's structure and ground state.", "The gap of a halide in r²SCAN is typically 25 to 35% too narrow, by our tests."], "caution": "Some of these results are doubtful; see the notes after them.", "structure": {"cell": {"a": 9.566}, "sites": [["Rb", "4a", 0, 0, 0], ["Rb", "8c", 0.25, 0.25, 0.25], ["Y", "4b", 0.5, 0.5, 0.5], ["F", "24e", 0.2745, 0, 0]], "relaxed_in": "r²SCAN", "starting_structure": "a calculated one from the Materials Cloud three-dimensional crystals database, as copied in the data set Massive Atomic Diversity", "slab": {"atoms": 60, "thickness_A": 16.6, "surface_cell": {"a": 6.76, "b": 11.72, "gamma": 90.0}}}, "values": {"surface_energy_J_per_m2": null, "ionisation_energy_eV": null, "electron_affinity_eV": null}, "ground_state": {"method": "r²SCAN", "program": "dft", "energy_above_hull_meV_per_atom": 66, "magnetic_order": "none"}, "notes_on_the_results": {"notes": ["More than 3.5 Å below the face, neighbouring atoms move 2.2 Å against each other as the slab relaxes, so it may no longer be a piece of this crystal. So its figures are unreliable, and none is given as a value.", "The remaining notes are on the crystal's structure and ground state.", "Another structure of this formula, one built by analogy with a form of K₃YF₆, in space group P2_1/c, lies 57 meV per atom below the crystal."], "on_the_method": {"known_error": "None applies, since it gives no value."}}, "run_times": {"this_property": ["The learned potential PET-OMat, first guess at the structure, which DFT may not use (10 atoms): 11 s on 4 vCPUs (AMD EPYC).", "The learned potential PET-OMat, screening and relaxations of candidate slabs, 3 runs (at most 128 atoms): from 2.9 min (1 face) to 9.5 min (7 faces) on 16 vCPUs, summing to 16 min.", "r²SCAN relaxation in a fixed cell, 5 runs (cell with vacuum): from 20 s (60 atoms, 4 k-points, 4 steps) to 86 s (100 atoms, 4 k-points, 14 steps) on 16 vCPUs (AMD EPYC), summing to 3.5 min.", "r²SCAN single point, 5 runs (cell with vacuum): from 15 s (60 atoms, 9 k-points) to 41 s (100 atoms, 9 k-points) on 16 vCPUs, summing to 1.9 min.", "r²SCAN single point, 4 runs: from 8 s (20 atoms, 54 k-points) to 47 s (40 atoms, 4 k-points, cell with vacuum) on 4 vCPUs, summing to 74 s.", "r²SCAN single point with band energies, 2 runs (9 k-points, cell with vacuum): 45 s (60 atoms, bands at 14 k-points) and 81 s (100 atoms, bands at 12 k-points) on 16 vCPUs (AMD EPYC).", "r²SCAN single point with band energies (10 atoms, 3×3×3 k-mesh, bands at 1 k-point): 3 s on 4 vCPUs (AMD EPYC).", "HSE06 single point with band energies (10 atoms, 3×3×3 k-mesh, bands at 1 k-point): 7 s on 16 vCPUs (AMD EPYC).", "HSE06 single point (40 atoms, 4 k-points, cell with vacuum): 49 s on 16 vCPUs (Intel Xeon).", "Together these used 6.7 vCPU-hours.", "These runs were for 3 cuts of its faces together."]}}